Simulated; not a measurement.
{"formula": "SiAs4Se8", "space_group": "F-43m", "property": "phonon spectrum", "method": {"name": "harmonic phonons by finite displacements in r²SCAN+rVV10", "program": "The DFT code for the forces and phonopy 4.13 for the interpolation, with our own scripts for the force constants and sums", "known_error": "In our tests of r²SCAN on insulators without moments, the highest optical frequency at Γ, without any longitudinal shift, was typically 1.3% from the measured one (91 crystals) and the entropy at 298 K 1.2% (62), with nine in ten within about 6 and 4%, but one soft polar mode was 30% too low."}, "notes": ["The force constants are from frozen waves at 3 distinct wavevectors, on a superlattice that is at least 15 Å across.", "The LO–TO splitting is from Born charges and ε∞ found by perturbation theory with r²SCAN.", "The optical frequencies at Γ are without the shift of the longitudinal modes.", "The sums over the modes are given whether or not the crystal survives to each temperature, and leave out anharmonicity and thermal expansion.", "An instability between the calculated wavevectors could be missed, as could a weak one to a uniform strain.", "The Debye temperature is that of a Debye spectrum with the same mean frequency, and can lie far from the usual one, which rests on the sound waves."], "caution": "Some of these results are doubtful; see the notes after them.", "values": {"has_imaginary_modes": false, "highest_frequency_cm-1": 391, "optical_frequencies_at_gamma_cm-1": [50, 50, 50, 86, 86, 86, 88, 88, 91, 91, 91, 107, 107, 107, 111, 111, 144, 144, 144, 144, 144, 159, 159, 159, 166, 175, 175, 175, 226, 234, 242, 242, 242, 381, 381, 381], "highest_longitudinal_frequency_at_gamma_cm-1": 389, "frequencies_at_zone_boundary_cm-1": {"L": [34, 34, 38, 38, 49, 69, 72, 75, 75, 83, 83, 87, 107, 107, 109, 109, 113, 123, 123, 139, 139, 144, 147, 153, 153, 158, 158, 171, 172, 172, 198, 219, 222, 222, 227, 252, 383, 383, 391], "X": [36, 36, 36, 51, 54, 54, 79, 83, 83, 84, 89, 89, 90, 108, 109, 114, 117, 125, 125, 142, 144, 144, 145, 150, 150, 155, 168, 178, 178, 183, 186, 220, 225, 226, 226, 227, 378, 378, 390]}, "dispersion_cm-1": {"(ζ, 0, 0)": {"ζ = 0": [0, 0, 0, 50, 50, 50, 86, 86, 86, 88, 88, 91, 91, 103, 107, 107, 111, 111, 115, 144, 144, 144, 145, 145, 159, 159, 159, 166, 175, 175, 197, 226, 234, 242, 242, 249, 381, 381, 390], "ζ = 1/2*": [21, 21, 45, 45, 54, 54, 75, 76, 76, 80, 90, 99, 99, 106, 109, 110, 113, 113, 120, 141, 143, 143, 148, 153, 153, 153, 162, 170, 177, 177, 192, 222, 229, 234, 234, 242, 381, 381, 391], "ζ = 1": [36, 36, 36, 51, 54, 54, 79, 83, 83, 84, 89, 89, 90, 108, 109, 114, 117, 125, 125, 142, 144, 144, 145, 150, 150, 155, 168, 178, 178, 183, 186, 220, 225, 226, 226, 227, 378, 378, 390]}, "(ζ, ζ, 0)": {"ζ = 0": [0, 0, 0, 50, 50, 50, 86, 86, 86, 88, 88, 91, 91, 103, 107, 107, 111, 111, 115, 144, 144, 144, 145, 145, 159, 159, 159, 166, 175, 175, 197, 226, 234, 242, 242, 249, 381, 381, 390], "ζ = 1/2*": [29, 31, 44, 46, 48, 59, 70, 77, 80, 81, 83, 98, 104, 106, 109, 110, 113, 122, 122, 139, 144, 146, 147, 150, 153, 156, 159, 171, 172, 180, 194, 219, 222, 226, 229, 245, 382, 384, 388], "ζ = 1": [36, 36, 36, 51, 54, 54, 79, 83, 83, 84, 89, 89, 90, 108, 109, 114, 117, 125, 125, 142, 144, 144, 145, 150, 150, 155, 168, 178, 178, 183, 186, 220, 225, 226, 226, 227, 378, 378, 390]}, "(ζ, ζ, ζ)": {"ζ = 0": [0, 0, 0, 50, 50, 50, 86, 86, 86, 88, 88, 91, 91, 103, 107, 107, 111, 111, 115, 144, 144, 144, 145, 145, 159, 159, 159, 166, 175, 175, 197, 226, 234, 242, 242, 249, 381, 381, 390], "ζ = 1/4*": [13, 13, 45, 49, 49, 50, 78, 78, 78, 87, 87, 100, 100, 102, 109, 110, 110, 114, 114, 142, 142, 144, 148, 148, 154, 158, 158, 169, 174, 174, 199, 223, 229, 233, 233, 251, 382, 382, 390], "ζ = 1/2": [34, 34, 38, 38, 49, 69, 72, 75, 75, 83, 83, 87, 107, 107, 109, 109, 113, 123, 123, 139, 139, 144, 147, 153, 153, 158, 158, 171, 172, 172, 198, 219, 222, 222, 227, 252, 383, 383, 391]}}, "density_of_states": {"bin_width_cm-1": 20, "percent_of_modes": [1, 5, 10, 7, 10, 13, 5, 17, 9, 3, 2, 9, 2, 0, 0, 0, 0, 0, 1, 7]}, "mean_frequency_cm-1": 147, "mean_frequency_by_element_cm-1": {"Si": 331, "As": 132, "Se": 132}, "debye_temperature_of_the_mean_frequency_K": 282, "widest_gap_cm-1": 126, "branch_groups": [{"branches": 19, "range_cm-1": [0, 128], "kinetic_energy_percent": {"Se": 64, "As": 34}}, {"branches": 12, "range_cm-1": [138, 199], "kinetic_energy_percent": {"Se": 74, "As": 24}}, {"branches": 5, "range_cm-1": [218, 252], "kinetic_energy_percent": {"As": 50, "Se": 50}}, {"branches": 3, "range_cm-1": [378, 391], "kinetic_energy_percent": {"Si": 81, "Se": 17}}], "zero_point_energy_meV_per_atom": 27.4, "vibrational_free_energy_meV_per_atom": {"50 K": 26, "100 K": 21, "200 K": -3, "298 K": -38, "600 K": -189, "1000 K": -449}, "vibrational_entropy_J_per_K_mol_atoms": {"50 K": 6.1, "100 K": 15.6, "200 K": 29.6, "298 K": 38.8, "600 K": 55.7, "1000 K": 68.4}, "isochoric_heat_capacity_J_per_K_mol_atoms": {"50 K": 9.8, "100 K": 17.4, "200 K": 22.3, "298 K": 23.6, "600 K": 24.6, "1000 K": 24.8}, "isochoric_specific_heat_at_298_K_J_per_g_K": 0.32, "mean_on_site_force_constant_N_per_m": {"Si": 202, "As": 99, "Se": 100}, "rms_displacement_along_one_axis_at_298_K_Å": null, "rms_displacement_along_one_axis_at_0_K_Å": null}, "structure": {"cell": {"a": 10.911}, "sites": [["Si", "4a", 0, 0, 0], ["As", "16e", 0.3853, 0.3853, 0.3853], ["Se", "16e", 0.1207, 0.1207, 0.1207], ["Se", "16e", 0.6193, 0.6193, 0.6193]], "relaxed_in": "r²SCAN+rVV10", "starting_structure": "a calculated one from the Open Quantum Materials Database"}, "ground_state": {"method": "r²SCAN+rVV10", "program": "dft", "energy_above_hull_meV_per_atom": 49, "magnetic_order": "none"}, "notes_on_the_results": {"notes": ["No mode is imaginary at the wavevectors that were calculated. Between them the interpolation dips to 3i cm⁻¹ in a few modes, which is probably its own error.", "The zone's boundary is listed only where a wave doubles the cell. The softest mode there has 52% of its kinetic energy on As and 43% on Se.", "The displacements are unsettled and may be far off, and the sums at 50 to 200 K are less sure than the rest, since they rest on the longest waves, which the interpolation makes too soft.", "The dispersion's lines are in the reciprocal axes of the conventional cell, and run from Γ up to the wave that doubles the primitive cell. A point with * is interpolated, which is least sure for the lowest branches, and can make a real mode imaginary. At ζ = 0 the longitudinal modes have their shift for that direction. Here the interpolation may well make the lowest modes too soft.", "The remaining notes are on the crystal's structure and ground state.", "At its size, the gap in r²SCAN+rVV10 is typically 20 to 40% too narrow, by our tests, and can be under half the real one."]}, "run_times": {"this_property": ["r²SCAN+rVV10 single point (13 atoms, 6×6×6 k-mesh): 28 s on 4 vCPUs (AMD EPYC).", "r²SCAN+rVV10 single point, 23 runs: from 35 s (13 atoms, 6×6×6 k-mesh) to 2.0 min (26 atoms, 108 k-points) on 16 vCPUs (AMD EPYC), summing to 31 min.", "r²SCAN DFPT permittivity and Born charges with their ground state (13 atoms, 4×4×4 k-mesh, 6×6×6 k-mesh for the density and further k-points of its own for the field's response): 38 s on 16 vCPUs (AMD EPYC).", "phonopy, phonon spectrum and thermal properties from given force constants (13 atoms): 2 s on 4 vCPUs (AMD EPYC).", "phonopy, phonon density of states from given force constants (13 atoms): 2 s on 4 vCPUs (AMD EPYC).", "phonopy, phonon dispersion from given force constants (13 atoms): 1 s on 4 vCPUs (AMD EPYC).", "Together these used 8.3 vCPU-hours."]}}